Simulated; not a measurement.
{"formula": "La2NiAu", "space_group": "P2_1/m", "property": "Mössbauer parameters", "of": {"nucleus": "197Au"}, "method": {"name": "r²SCAN", "program": "dft", "known_error": "Those of linear gold(I) were 11 to 38% too small, and those of square-planar gold(III) up to 1.9 mm/s off, most of all where the measured one is near zero."}, "notes": ["Spin–orbit coupling is left out, which can move the gradients at and beside Au. In our tests it moved some heavy elements' by next to nothing, and Bi's in Bi₂Se₃ by over half.", "The line was fitted to shifts from −1.47 to +2.45 mm/s, so one outside that range may be further off."], "caution": "The crystal's structure or ground state is in some doubt; see the notes after the results.", "values": {"sites": {"Au": {"isomer_shift_mm_per_s": null, "quadrupole_splitting_mm_per_s": 2.67, "Vzz_1e21_V_per_m2": 24.4, "asymmetry": 0.46, "Vzz_axis": "along c"}}}, "structure": {"cell": {"a": 6.188, "b": 4.379, "c": 7.978, "beta": 109.45}, "sites": [["La", "2e", 0.226, 0.25, 0.4441], ["La", "2e", 0.2276, 0.25, 0.9166], ["Ni", "2e", 0.6842, 0.25, 0.2944], ["Au", "2e", 0.6598, 0.25, 0.7911]], "relaxed_in": "r²SCAN", "starting_structure": "a calculated one from the Alexandria database"}, "ground_state": {"method": "r²SCAN", "program": "dft", "energy_above_hull_meV_per_atom": 30, "magnetic_order": "none"}, "notes_on_the_results": {"notes": ["The parameters are for atoms at rest. Velocities are for the γ ray of 77.3 keV. The splitting has the sign of eQVzz, for the ground level's tabulated quadrupole moment Q of +547 mb (Stone, IAEA, INDC(NDS)-0833, 2021).", "At Au the isomer shift comes out as +7.63 mm/s.", "By Löwdin's projections in the DFT code, Au's d orbitals hold 9.55 electrons, and dxy + dx²−y² − (dxz + dyz)/2 − dz² is 0.00, with z along the axis of Vzz. These counts move charge from anions to cations, so they compare only between sites with like neighbours, and to about 0.03 electron. A positive imbalance makes Vzz more positive, but uneven p orbitals, which aren't counted, often outweigh it.", "The isomer shift is against a source in Pt, from the density at the nucleus by a straight line that is fitted to the measured shifts of 12 sites. It misses those by nearly a fifth of their range, so the shift isn't given as a value.", "The remaining notes are on the crystal's structure and ground state.", "The crystal lies 30 meV per atom above another structure of this formula, one built by analogy with a form of La₂NiSb, in space group Pnma."]}, "run_times": {"this_property": ["r²SCAN single point with electric field gradients (8 atoms, 1,960 k-points): 2.8 min on 16 vCPUs (Intel Xeon).", "r²SCAN single point with electric field gradients on a coarser k-mesh as a check (8 atoms, 960 k-points): 99 s on 4 vCPUs (Intel Xeon).", "r²SCAN single point (8 atoms, 420 k-points): 29 s on 16 vCPUs (Intel Xeon).", "Together these used 59 vCPU-minutes."]}}